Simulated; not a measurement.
{"formula": "Zn2TeSe", "space_group": "P3m1", "property": "doping limits", "method": {"name": "r²SCAN+rVV10 supercells of the charged native defects, at one k-point, corrected for their size, and set against HSE06's band edges", "program": "VASP 6.6.1, with our DFT code for the band edges and the permittivity, and pydefect 0.10.1 for the correction", "known_error": "Where two crystals' limits differed by 0.75 eV or more, the one with the lower value had reached the higher measured carrier density in 26 of 26 p-type pairs, mostly against three oxides, and 36 of 47 n-type ones, and in wide gaps the limits can be too hopeful by 0.7 eV or more."}, "notes": ["The limits are from vacancies of Zn, Te and Se; interstitial Zn, Te and Se; the antisites Se on Zn, Te on Zn, Zn on Se and Zn on Te. Net charges are in brackets, with any spin. With its electrons paired, each is taken at its usual charges, or, if it has none, at growing charges of both signs, up to one that is too great for it, and beyond 4 only as far as its ions' full charges lead. Unpaired electrons are tried where one of those states has a level for them. A listed state needn't be the defect's stable one anywhere in the gap, and at a high charge may include carriers that the host traps beside it. The supercell has 48 atoms, and its images lie 10.7 Å apart. There, at one mean-value k-point, away from Γ, VASP relaxed 56 defect structures with PBEsol, and then, with r²SCAN+rVV10, each defect's best at each charge that it held. A relaxation stops, often at its first step in the second functional, once it is predicted to gain under 4 meV more in the first or 8 meV in the second, and that gain is counted. One that runs out of steps may have up to 50 meV left. The size correction (after Kumagai and Oba) uses a static permittivity of 9.7 to 10.1 by axis.", "A limit is the Fermi level at which the first of these native defects costs nothing, and says nothing of whether a dopant dissolves or is shallow.", "The remaining notes are on the crystal's structure and ground state.", "Without spin–orbit coupling, a narrow gap in r²SCAN+rVV10 of a compound of Sb, Te, Hg or Tl can be too wide as well as too narrow.", "With spin–orbit coupling a gap in r²SCAN+rVV10 is usually too narrow, so it needn't be nearer the real one than the gap without."], "caution": "Some of these results are doubtful; see the notes after them.", "values": {"host_band_gap_eV": 1.5, "p_type_limit_above_valence_band_eV": -0.83, "n_type_limit_below_conduction_band_eV": -0.16, "growth_for_these_limits": "the best for each doping"}, "structure": {"cell": {"a": 4.139, "c": 6.809}, "sites": [["Zn", "1a", 0, 0, 0], ["Zn", "1b", "1/3", "2/3", 0.4679], ["Te", "1a", 0, 0, 0.613], ["Se", "1b", "1/3", "2/3", 0.1092]], "relaxed_in": "r²SCAN+rVV10", "starting_structure": "a calculated one from the Alexandria database"}, "ground_state": {"method": "r²SCAN+rVV10", "program": "our DFT code", "energy_above_hull_meV_per_atom": 36, "magnetic_order": "none"}, "notes_on_the_results": {"notes": ["Aligned by the mean electrostatic potential, HSE06's valence-band top lies 0.26 eV below r²SCAN+rVV10's, and its conduction-band bottom 0.26 eV above r²SCAN+rVV10's, whose gap is 0.99 eV with the supercell's settings. These values leave out spin–orbit coupling, which narrows the ground state's gap by 0.26 eV. The chemical potentials are bounded by the crystal's competing phases, calculated in our DFT code with r²SCAN+rVV10 at 0 K. Any lower form of its own formula is ignored. These energies put the crystal 36 meV per atom above its competing phases of other formulas, so it is taken as level with them, which narrows the chemical potentials' range or fixes them.", "p-type limit: −0.83 eV, counted from the valence-band top into the gap, and so inside the band. Only with the Fermi level there would interstitial Zn (2+) and Te on Zn (2+) cost nothing. This is with chemical potentials, counted from the elements at 0 K, of −1.06 eV for Zn, −0.01 eV for Te and −0.60 eV for Se, in equilibrium with solid ZnSe from the Materials Project and solid ZnTe from the Materials Project.", "In that growth, with the Fermi level at the valence-band top, the formation energies, in the order in which the donors would pin it, are 1.65 eV for interstitial Zn (2+), 1.65 eV for Te on Zn (2+), 1.93 eV for the Te vacancy (2+), 2.09 eV for the Se vacancy (2+), 2.15 eV for Se on Zn (2+), 3.42 eV for Zn on Te (2+), 1.80 eV for Te on Zn (+, spin 1/2), 3.66 eV for Zn on Se (2+), 2.19 eV for Se on Zn (+, spin 1/2), 3.23 eV for interstitial Zn (+, spin 1/2), 3.80 eV for Zn on Te (+, spin 1/2) and 4.03 eV for Zn on Se (+, spin 1/2). Interstitial Zn (2+) has 1 Se at 2.37 Å, 1 Zn at 2.46 Å and 3 Te at 2.67 Å.", "n-type limit: −0.16 eV, counted from the conduction-band bottom into the gap, and so inside the band. Only with the Fermi level there would the Zn vacancy (2−) cost nothing. By HSE06's edges that is too near the edge to tell whether n-type doping is hindered. This is with chemical potentials, counted from the elements at 0 K, of 0.00 eV for Zn, −1.07 eV for Te and −1.66 eV for Se, in equilibrium with elemental Zn, solid ZnSe from the Materials Project and solid ZnTe from the Materials Project.", "In that growth, with the Fermi level at the conduction-band bottom, the formation energies, in the order in which the acceptors would pin it, are 0.33 eV for the Zn vacancy (2−), 1.72 eV for the Te vacancy (2−), 2.75 eV for the Se vacancy (3−, spin 1/2), 1.94 eV for the Se vacancy (2−), 3.17 eV for the Te vacancy (3−, spin 1/2), 3.59 eV for Zn on Se (3−, spin 1/2), 2.42 eV for Zn on Se (2−), 4.88 eV for Zn on Se (4−), 2.46 eV for Zn on Te (2−), 5.81 eV for Zn on Te (4−), 3.11 eV for interstitial Se (2−), 3.84 eV for interstitial Te (2−), 1.94 eV for the Te vacancy (−, spin 1/2), 2.13 eV for Zn on Te (−, spin 1/2), 2.29 eV for the Se vacancy (−, spin 1/2), 2.31 eV for Zn on Se (−, spin 1/2), 3.38 eV for interstitial Se (−, spin 1/2) and 3.72 eV for interstitial Te (−, spin 1/2). Where a defect costs more at a greater charge, by these energies it never takes that charge with the Fermi level in the gap. For a lower form of interstitial Te (2−) there is only a rough estimate from PBEsol, by which it would pin the Fermi level later. Around the Zn vacancy (2−), its 3 nearest Se (at first 2.50 Å away) move by under 0.05 Å on average, and its nearest Te (at first 2.63 Å away) moves about 0.25 Å inwards.", "Se on Zn (4+), Se on Zn (3+), Te on Zn (4+), Te on Zn (3+), Zn on Se (4+), Zn on Se (3+), Zn on Te (4+) and Zn on Te (3+) are left out, since each doesn't hold that charge here, and takes electrons from the valence band or from distant atoms. Zn on Te (3−) is left out, since it doesn't hold that charge here, and gives electrons to the conduction band or to distant atoms. Whether a defect holds a charge was tested only in PBEsol or r²SCAN, so a state that is left out might be held with the Fermi level between r²SCAN's band edge and HSE06's. Both limits lie beyond r²SCAN's own band edges, so such a state could pin the Fermi level sooner. A hole or an electron in a wide orbital that is made of a band's own states is taken to move with that band's edge from r²SCAN to HSE06. The formation energies above include that change, which is 0.26 eV for the Te vacancy (3−, spin 1/2) and 0.51 eV for Zn on Te (4−). Far inside a band, a charge state that wasn't calculated can form first. So may one that the defect doesn't hold at the band's edge. Such a limit can therefore be too hopeful, by up to about 1 eV.", "The remaining notes are on the crystal's structure and ground state.", "Another structure of this formula, one from Alexandria in space group I-42d, lies 22 meV per atom below the crystal."]}, "run_times": {"this_property": ["Our DFT code, r²SCAN single point, 2 runs (4 atoms): 5 s (144 k-points) and 7 s (450 k-points) on 4 vCPUs (AMD EPYC).", "Our DFT code, r²SCAN single point with band energies, 2 runs (4 atoms, 144 k-points): 5 s (bands at 4 k-points) and 9 s (bands at 82 k-points) on 4 vCPUs (AMD EPYC).", "Our DFT code, HSE06 single point (4 atoms, 196 k-points): 19 s on 16 vCPUs (AMD EPYC).", "Our DFT code, r²SCAN single point with band energies (4 atoms, 240 k-points, bands at 4 k-points): 5 s on 4 vCPUs (AMD EPYC).", "Our DFT code, r²SCAN DFPT Γ-point phonons, permittivity and Born charges with their ground state (4 atoms, 288 k-points, 972-point k-mesh for the density and further k-points of its own for the field's response): 25 s on 16 vCPUs (AMD EPYC).", "pydefect, finite-size charge corrections, 86 runs: 2 to 3 s each on 4 vCPUs (AMD EPYC), summing to 3.0 min.", "Its runs, timed or not, include those on the perfect crystal, and any on an element, but not those behind its hull of competing phases."]}}